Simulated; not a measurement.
{"series": "Capture at the (-1/-2) level of v_N in wurtzite AlN, alone and with a neighbouring defect", "what_changes": "the neighbour", "about": "These values are gathered from the members' own records, and the series may have further members that aren't given here. A pair of members is compared in the methods that have both. The methods disagree on it if two put it in opposite orders, each by more than any stated margin, and it's otherwise too close to tell if one is within that margin. Signs are counted likewise. A percentage is null where the mean size is within the margin. Agreement between methods doesn't show that they're right.", "quantities": [{"quantity": "the level above the valence band, in eV", "methods_and_checks": ["DFT, in supercells of 120 to 224 sites, with the screened hybrid HSE06, r²SCAN with 1/ε∞ of exact exchange (DD-r²SCAN), the middle-range hybrid HISS and plain r²SCAN. Each has its own band edges and its own curves, along the line between the two charges' minima. A small v is a vacancy. HSE06's levels passed their lab check, missing 55 measured ones, mostly in Si, Ge and GaN, by 0.13 eV on average (10% of the gap), while HISS's and r²SCAN's failed it. HSE06's differences within a host missed by 0.14 eV, nearly their own mean size, its only three in oxides were about 0.4 eV too shallow, and no gate oxide or silicon nitride was checked."], "members": [{"member": "v_N", "note": "Its own record has further notes.", "HSE06": 5.38, "DD-r²SCAN": 5.77, "HISS": 5.97, "r²SCAN": 4.64}, {"member": "v_Al–v_N", "note": "Its own record has further notes.", "HSE06": 2.54, "DD-r²SCAN": 3.14, "HISS": 3.1, "r²SCAN": 2.03}, {"member": "v_N–H_i", "note": "Its own record has further notes.", "HSE06": 5.24, "DD-r²SCAN": 5.92, "HISS": 5.89, "r²SCAN": 4.76}, {"member": "Li_Al–v_N", "HSE06": 5.45, "DD-r²SCAN": 5.97, "HISS": 6.05, "r²SCAN": 4.83}, {"member": "C_N–v_N", "note": "Its own record has further notes.", "HSE06": 5.16, "DD-r²SCAN": 5.86, "HISS": 5.81, "r²SCAN": 4.69}, {"member": "O_N–v_N", "note": "Its own record has further notes.", "HSE06": 5.15, "DD-r²SCAN": 5.82, "HISS": 5.77, "r²SCAN": 4.66}, {"member": "Mg_Al–v_N", "note": "Its own record has further notes.", "HSE06": 5.39, "DD-r²SCAN": 6.07, "HISS": 6.04, "r²SCAN": 4.9}, {"member": "S_N–v_N", "HSE06": 5.33, "DD-r²SCAN": 5.99, "HISS": 5.95, "r²SCAN": 4.84}, {"member": "Ca_Al–v_N", "note": "Its own record has further notes.", "HSE06": 5.21, "DD-r²SCAN": 5.87, "HISS": 5.84, "r²SCAN": 4.71}, {"member": "Sc_Al–v_N", "HSE06": 5.1, "DD-r²SCAN": 5.73, "HISS": 5.72, "r²SCAN": 4.57}, {"member": "Zn_Al–v_N", "note": "Its own record has further notes. It's outside the gap in r²SCAN.", "HSE06": 5.42, "DD-r²SCAN": 6.1, "HISS": 6.08, "r²SCAN": 4.92}, {"member": "Ga_Al–v_N", "note": "Its own record has further notes.", "HSE06": 5.17, "DD-r²SCAN": 5.63, "HISS": 5.75, "r²SCAN": 4.5}, {"member": "Y_Al–v_N", "note": "Its own record has further notes.", "HSE06": 5.13, "DD-r²SCAN": 5.77, "HISS": 5.76, "r²SCAN": 4.61}, {"member": "Zr_Al–v_N", "HSE06": 4.82, "DD-r²SCAN": 5.46, "HISS": 5.41, "r²SCAN": 4.34}, {"member": "Hf_Al–v_N", "HSE06": 4.83, "DD-r²SCAN": 5.47, "HISS": 5.42, "r²SCAN": 4.34}], "agreement": {"margin": 0.03, "all methods": {"on_each_member's_sign": {"agree": 15, "disagree": 0}, "on_each_pair's_order": {"agree": 83, "disagree": 8, "too_close_to_tell": 14}}, "DD-r²SCAN against HSE06": {"on_each_member's_sign": {"agree": 15, "disagree": 0}, "on_each_pair's_order": {"agree": 83, "disagree": 8, "too_close_to_tell": 14}, "mean_difference": 0.617, "mean_absolute_difference_as_percent_of_the_mean_size": 12.3, "mean_absolute_difference_in_changes_between_members_as_percent_of_their_mean_size": 16.7}, "HISS against HSE06": {"on_each_member's_sign": {"agree": 15, "disagree": 0}, "on_each_pair's_order": {"agree": 89, "disagree": 0, "too_close_to_tell": 16}, "mean_difference": 0.616, "mean_absolute_difference_as_percent_of_the_mean_size": 12.3, "mean_absolute_difference_in_changes_between_members_as_percent_of_their_mean_size": 6.4}, "r²SCAN against HSE06": {"on_each_member's_sign": {"agree": 15, "disagree": 0}, "on_each_pair's_order": {"agree": 83, "disagree": 7, "too_close_to_tell": 15}, "mean_difference": -0.532, "mean_absolute_difference_as_percent_of_the_mean_size": 10.6, "mean_absolute_difference_in_changes_between_members_as_percent_of_their_mean_size": 14.0}}}, {"quantity": "the mean of the two charges' relaxation energies, in eV", "methods_and_checks": ["DFT, in supercells of 120 to 224 sites, with the screened hybrid HSE06, r²SCAN with 1/ε∞ of exact exchange (DD-r²SCAN), the middle-range hybrid HISS and plain r²SCAN. Each has its own band edges and its own curves, along the line between the two charges' minima. A small v is a vacancy. These missed their lab check: 20 in HSE06, mostly in GaN, were too large by 0.17 eV on average (53% of their mean), as an offset and not a factor, though changes within a host were good to 28%."], "members": [{"member": "v_N", "note": "Its own record has further notes.", "HSE06": 0.94, "DD-r²SCAN": 1.08, "HISS": 1.05}, {"member": "v_Al–v_N", "note": "Its own record has further notes.", "HSE06": 1.03, "DD-r²SCAN": 1.13, "HISS": 1.26, "r²SCAN": 0.88}, {"member": "v_N–H_i", "note": "Its own record has further notes.", "HSE06": 0.78, "DD-r²SCAN": 0.83, "HISS": 0.85, "r²SCAN": 0.77}, {"member": "Li_Al–v_N", "HSE06": 0.81, "DD-r²SCAN": 0.87, "HISS": 0.89, "r²SCAN": 0.81}, {"member": "C_N–v_N", "note": "Its own record has further notes.", "HSE06": 0.8, "DD-r²SCAN": 0.84, "HISS": 0.87, "r²SCAN": 0.78}, {"member": "O_N–v_N", "note": "Its own record has further notes.", "HSE06": 0.69, "DD-r²SCAN": 0.74, "HISS": 0.76, "r²SCAN": 0.69}, {"member": "Mg_Al–v_N", "note": "Its own record has further notes.", "HSE06": 0.74, "DD-r²SCAN": 0.79, "HISS": 0.81, "r²SCAN": 0.73}, {"member": "S_N–v_N", "HSE06": 0.72, "DD-r²SCAN": 0.76, "HISS": 0.79, "r²SCAN": 0.71}, {"member": "Ca_Al–v_N", "note": "Its own record has further notes.", "HSE06": 0.72, "DD-r²SCAN": 0.75, "HISS": 0.78, "r²SCAN": 0.71}, {"member": "Sc_Al–v_N", "DD-r²SCAN": 0.73, "HISS": 0.76, "r²SCAN": 0.69}, {"member": "Zn_Al–v_N", "note": "Its own record has further notes.", "HSE06": 0.77, "DD-r²SCAN": 0.82, "HISS": 0.84, "r²SCAN": 0.76}, {"member": "Ga_Al–v_N", "note": "Its own record has further notes.", "HSE06": 0.85, "DD-r²SCAN": 0.92, "HISS": 0.95, "r²SCAN": 0.84}, {"member": "Y_Al–v_N", "note": "Its own record has further notes.", "HSE06": 0.69, "DD-r²SCAN": 0.72, "HISS": 0.74, "r²SCAN": 0.68}, {"member": "Zr_Al–v_N", "HSE06": 0.65, "DD-r²SCAN": 0.67, "HISS": 0.69, "r²SCAN": 0.63}, {"member": "Hf_Al–v_N", "HSE06": 0.65, "DD-r²SCAN": 0.67, "HISS": 0.69, "r²SCAN": 0.63}]}, {"quantity": "the classical barrier to capturing an electron, in eV, where the level is in the gap and the curves give one under 2.5", "methods_and_checks": ["DFT, in supercells of 120 to 224 sites, with the screened hybrid HSE06, r²SCAN with 1/ε∞ of exact exchange (DD-r²SCAN), the middle-range hybrid HISS and plain r²SCAN. Each has its own band edges and its own curves, along the line between the two charges' minima. A small v is a vacancy. These missed their lab check: half of 16 in HSE06 were 0.12 to 2.3 eV where the measured activation energy is under 0.09, so a high one doesn't show that the real capture is slow."], "members": [{"member": "v_N", "note": "Its own record has further notes. DD-r²SCAN's, HISS's and r²SCAN's rest on an extended curve.", "DD-r²SCAN": 0.05, "HISS": 0.06}, {"member": "v_Al–v_N", "note": "Its own record has further notes."}, {"member": "v_N–H_i", "note": "Its own record has further notes.", "HSE06": 0.06, "DD-r²SCAN": 0.0, "HISS": 0.0}, {"member": "Li_Al–v_N", "DD-r²SCAN": 0.01, "HISS": 0.03}, {"member": "C_N–v_N", "note": "Its own record has further notes.", "HSE06": 0.04, "DD-r²SCAN": 0.0, "HISS": 0.0}, {"member": "O_N–v_N", "note": "Its own record has further notes.", "HSE06": 0.02, "DD-r²SCAN": 0.0, "HISS": 0.0, "r²SCAN": 0.07}, {"member": "Mg_Al–v_N", "note": "Its own record has further notes.", "DD-r²SCAN": 0.01, "HISS": 0.02}, {"member": "S_N–v_N", "HSE06": 0.07, "DD-r²SCAN": 0.0, "HISS": 0.0}, {"member": "Ca_Al–v_N", "note": "Its own record has further notes.", "HSE06": 0.04, "DD-r²SCAN": 0.0, "HISS": 0.0, "r²SCAN": 0.09}, {"member": "Sc_Al–v_N", "note": "DD-r²SCAN's and HISS's rest on an extended curve.", "HSE06": 0.01, "DD-r²SCAN": 0.02, "HISS": 0.01, "r²SCAN": 0.04}, {"member": "Zn_Al–v_N", "note": "Its own record has further notes.", "DD-r²SCAN": 0.02, "HISS": 0.03}, {"member": "Ga_Al–v_N", "note": "Its own record has further notes. HISS's rests on an extended curve.", "HSE06": 0.07, "DD-r²SCAN": 0.0, "HISS": 0.01, "r²SCAN": 0.06}, {"member": "Y_Al–v_N", "note": "Its own record has further notes. DD-r²SCAN's and HISS's rest on an extended curve.", "HSE06": 0.02, "DD-r²SCAN": 0.01, "HISS": 0.01, "r²SCAN": 0.05}, {"member": "Zr_Al–v_N", "HSE06": 0.01, "r²SCAN": 0.0}, {"member": "Hf_Al–v_N", "HSE06": 0.01, "r²SCAN": 0.0}]}]}